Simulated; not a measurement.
{"material": "amorphous La₀.₈Al₀.₂O₀.₉₁N₀.₃₉ on monolayer WS₂", "family": "amorphous insulators on monolayer channels", "design": {"channel": "WS2", "host": "La", "guest": "Al", "share": 0.2, "nitrogen": 0.3}, "what": "one periodic stack of amorphous La₀.₈Al₀.₂O₀.₉₁N₀.₃₉ and monolayer WS₂, with two interfaces", "formula": "Al9La36W12H8N19O43S24", "method": "A stack is periodic, with one perfect trigonal prismatic sheet of 12 formula units between the two faces of a film of the insulator. The film was melted and quenched alone by the learned potential PET-MAD, with every mass set to 25 u, and four hydrogens on each face, which extra anions balance (two H₂O in an oxide). Restraints kept it within 21 Å, the anions apart, and each hydrogen on an anion near its face. That potential, with D3's dispersion, laid the sheet on the film and set the stack's height. Then r²SCAN+rVV10 relaxed its atoms for up to about eight steps at Γ, and r²SCAN at one other k-point lined up the sheet and the film's middle by the potentials at their atoms. The insulator's edges are medians over 6 cells of the glass alone, which PET-MAD quenched and r²SCAN relaxed. They are from PBE0 with 1/ε∞ of exact exchange, in one snapshot of PET-MAD's zero-point and 300 K vibrations. The sheet is cut from the 2H crystal, as r²SCAN+rVV10 relaxes that. Its edges are the free sheet's in HSE06, each moved as spin–orbit coupling moves r²SCAN's. The code is our DFT code, but for the crystal, the spin–orbit shifts and the glass's ε∞, which are VASP's.", "check_against_measurements": {"summary": "This method failed its check, against 20 barriers for holes by photoemission on MoS₂ and WS₂ of one or more layers. A change of insulator was 1.31 eV off (root mean square), where 0.5 was allowed and predicting no change gives 1.28. The values were 1.0 eV off, and the worst, one each of TiO₂ and ZnO, 2.5 eV. Three changes of channel on silica were 0.95 eV off, against 0.57. Six conduction edges by internal photoemission were from 0.4 eV too low to 1.4 eV too high. These figures are from before hydrogen was tethered to the anions in the melt. The channel's gap, which the barrier for electrons subtracts, is unchecked, as are the density, the permittivity and the bonds.", "properties": {}}, "caveats": ["The barriers rest on the dipoles of the film's faces, which the potential and the assumed amount of hydrogen set, and the standard errors leave that out. The potential feels no long-range field, and nothing keeps a film unpolarised. So a stack's barriers are for the film's middle, between faces whose own can differ by 2 eV. An insulator that is grown on a sheet may meet it quite differently, and its screening of the sheet's gap isn't included.", "A stack has a gap if r²SCAN gives it over 0.3 eV at its one k-point. The others are averaged in, and the mean is unsound if they are the majority.", "By our own rule, a cell is partly crystallised if its cations' strongest Bragg peak is over half a perfect crystal's. Glassy ones have 0.15 to 0.4 of it, and some lie between.", "The hybrid's gaps of these glasses can miss those of real films by about 2 eV either way. Silica's is 9.9 eV against a measured 8.9 (Afanas'ev and Stesmans, 2000).", "The quick quench leaves defects in some films, such as molecules of water, or silicon with under four anions."], "this_stack": {"electron_barrier_ev": null, "hole_barrier_ev": null, "r2scan_gap_at_one_k_point_ev": 0.039}, "mean_of_all_stacks": {"electron_barrier_ev": null, "hole_barrier_ev": null, "percent_with_a_gap": 6.25}, "partly_crystallised": false, "strongest_bragg_peak_of_the_cations": 0.29, "closest_pair_across_without_hydrogen": {"atoms": "S–O", "angstrom": 2.9}, "hydrogens_on_no_anion": 0, "oxygens_with_two_or_more_hydrogens": 0, "quench_ps": 15.3, "structure_from_learned_potential": {"lattice_angstrom": [[10.97, 0.0, 0.0], [-5.485, 9.5, 0.0], [0.0, 0.0, 25.015]], "sites_fractional": [["W", 0.1775, 0.6822, 0.062], ["S", 0.8455, 0.3495, 0.9989], ["S", 0.8411, 0.3441, 0.1215], ["W", 0.3439, 0.0146, 0.0612], ["S", 0.0102, 0.6808, 0.9992], ["S", 0.0109, 0.6816, 0.1245], ["W", 0.1768, 0.1817, 0.0619], ["S", 0.845, 0.8474, 0.9994], ["S", 0.8432, 0.8481, 0.1244], ["W", 0.344, 0.5128, 0.0616], ["S", 0.0107, 0.1811, 0.9989], ["S", 0.009, 0.1805, 0.1246], ["W", 0.511, 0.8483, 0.0605], ["S", 0.1791, 0.516, 0.0001], ["S", 0.1771, 0.5151, 0.1243], ["W", 0.5101, 0.3476, 0.0618], ["S", 0.1764, 0.0142, 0.9989], ["S", 0.1776, 0.0155, 0.1231], ["W", 0.6784, 0.6801, 0.0613], ["S", 0.3428, 0.3466, 0.9993], ["S", 0.3439, 0.3477, 0.125], ["W", 0.8442, 0.0147, 0.061], ["S", 0.5102, 0.6796, 0.9985], ["S", 0.5124, 0.6818, 0.1226], ["W", 0.6749, 0.1798, 0.0595], ["S", 0.344, 0.8478, 0.9993], ["S", 0.3458, 0.8489, 0.1243], ["W", 0.8438, 0.5154, 0.0615], ["S", 0.5083, 0.1813, 0.9979], ["S", 0.5111, 0.1806, 0.1236], ["W", 0.0105, 0.8476, 0.0618], ["S", 0.6769, 0.5131, 0.9987], ["S", 0.6776, 0.5138, 0.1246], ["W", 0.0116, 0.347, 0.0617], ["S", 0.6771, 0.0137, 0.9973], ["S", 0.6776, 0.0167, 0.1214], ["O", 0.8809, 0.7417, 0.5521], ["La", 0.4321, 0.4049, 0.713], ["O", 0.388, 0.7608, 0.5741], ["O", 0.2027, 0.4642, 0.2604], ["O", 0.7443, 0.5987, 0.8456], ["Al", 0.4608, 0.7356, 0.3499], ["La", 0.004, 0.3242, 0.629], ["La", 0.2012, 0.092, 0.6402], ["O", 0.2739, 0.5255, 0.8523], ["La", 0.0256, 0.138, 0.7637], ["La", 0.8443, 0.9245, 0.6097], ["N", 0.4633, 0.0881, 0.3629], ["O", 0.8048, 0.3585, 0.6566], ["N", 0.0847, 0.9407, 0.7749], ["La", 0.5948, 0.3357, 0.8674], ["O", 0.9676, 0.2423, 0.3583], ["La", 0.641, 0.3247, 0.5017], ["N", 0.8765, 0.6333, 0.7379], ["Al", 0.7146, 0.5747, 0.7742], ["La", 0.1921, 0.6096, 0.5179], ["O", 0.018, 0.5271, 0.8122], ["N", 0.1872, 0.0603, 0.5485], ["La", 0.4997, 0.5299, 0.4318], ["O", 0.4946, 0.1065, 0.8409], ["N", 0.1773, 0.7326, 0.8864], ["Al", 0.9113, 0.1735, 0.4927], ["N", 0.5213, 0.6425, 0.3015], ["La", 0.2252, 0.5691, 0.7639], ["La", 0.2611, 0.2996, 0.52], ["N", 0.5925, 0.4978, 0.5309], ["N", 0.7413, 0.7113, 0.4435], ["N", 0.5023, 0.1143, 0.5673], ["O", 0.4918, 0.2757, 0.2577], ["O", 0.7379, 0.881, 0.8819], ["O", 0.6644, 0.7959, 0.5441], ["La", 0.2635, 0.7723, 0.6471], ["O", 0.509, 0.8184, 0.8078], ["O", 0.6142, 0.8966, 0.2343], ["O", 0.9824, 0.5214, 0.3382], ["O", 0.9225, 0.47, 0.2301], ["La", 0.0782, 0.6849, 0.272], ["Al", 0.7201, 0.681, 0.5168], ["La", 0.7557, 0.7963, 0.2743], ["O", 0.793, 0.2984, 0.8587], ["O", 0.2898, 0.3506, 0.6151], ["O", 0.182, 0.7599, 0.7413], ["La", 0.7119, 0.4005, 0.2926], ["La", 0.5938, 0.8342, 0.718], ["N", 0.9132, 0.0279, 0.4528], ["N", 0.0668, 0.8322, 0.651], ["La", 0.8593, 0.6086, 0.6343], ["La", 0.588, 0.1444, 0.654], ["O", 0.7761, 0.1011, 0.7646], ["La", 0.3382, 0.3482, 0.2818], ["O", 0.8717, 0.1271, 0.5624], ["O", 0.8615, 0.6658, 0.2937], ["La", 0.4699, 0.0469, 0.27], ["O", 0.4251, 0.3963, 0.8711], ["N", 0.0752, 0.3484, 0.4895], ["O", 0.1087, 0.1654, 0.2826], ["N", 0.1933, 0.9387, 0.2498], ["La", 0.9948, 0.734, 0.8339], ["O", 0.4525, 0.9442, 0.7054], ["La", 0.3846, 0.676, 0.2362], ["La", 0.6731, 0.0468, 0.846], ["O", 0.047, 0.6224, 0.4481], ["La", 0.5927, 0.9619, 0.5377], ["Al", 0.3496, 0.0634, 0.522], ["N", 0.408, 0.2028, 0.4686], ["N", 0.7249, 0.1978, 0.2899], ["O", 0.3419, 0.3009, 0.3728], ["O", 0.6594, 0.9687, 0.6339], ["La", 0.7125, 0.1298, 0.3797], ["La", 0.1007, 0.4583, 0.4001], ["O", 0.3454, 0.623, 0.4002], ["O", 0.0832, 0.5646, 0.6026], ["O", 0.0066, 0.1129, 0.6673], ["O", 0.3669, 0.5441, 0.5068], ["La", 0.0732, 0.0929, 0.3719], ["La", 0.0312, 0.429, 0.889], ["La", 0.2972, 0.8755, 0.3991], ["O", 0.0372, 0.3773, 0.7196], ["La", 0.8394, 0.3684, 0.756], ["La", 0.5398, 0.6554, 0.8564], ["O", 0.5859, 0.6242, 0.765], ["La", 0.0429, 0.8842, 0.4903], ["La", 0.8775, 0.6299, 0.3929], ["La", 0.9677, 0.2746, 0.266], ["N", 0.348, 0.7903, 0.3088], ["O", 0.2841, 0.8904, 0.4933], ["O", 0.6035, 0.8699, 0.3927], ["N", 0.0746, 0.2379, 0.8619], ["O", 0.6896, 0.701, 0.6502], ["Al", 0.0419, 0.8011, 0.7232], ["La", 0.4766, 0.6037, 0.5946], ["Al", 0.4626, 0.2389, 0.3966], ["O", 0.7474, 0.1733, 0.4747], ["O", 0.619, 0.3865, 0.7701], ["O", 0.0939, 0.8856, 0.3945], ["Al", 0.2622, 0.3561, 0.8428], ["O", 0.3784, 0.6411, 0.6863], ["La", 0.3401, 0.0066, 0.7708], ["N", 0.6494, 0.4002, 0.3972], ["N", 0.2594, 0.338, 0.7692], ["O", 0.4004, 0.1743, 0.6963], ["Al", 0.7695, 0.8779, 0.4155], ["O", 0.8456, 0.9062, 0.3495], ["H", 0.8943, 0.4575, 0.1932], ["H", 0.1873, 0.9474, 0.2093], ["H", 0.6566, 0.9604, 0.2045], ["H", 0.164, 0.0086, 0.2633], ["H", 0.2624, 0.7284, 0.8725], ["H", 0.215, 0.7997, 0.9179], ["H", 0.0438, 0.1601, 0.8897], ["H", 0.7981, 0.891, 0.9116]]}, "structure_after_r2scan": {"lattice_angstrom": [[10.97, 0.0, 0.0], [-5.485, 9.5, 0.0], [0.0, 0.0, 25.015]], "sites_fractional": [["W", 0.1651, 0.7186, 0.0621], ["S", 0.835, 0.3886, 0.9979], ["S", 0.8286, 0.3838, 0.1196], ["W", 0.3345, 0.054, 0.0618], ["S", 0.003, 0.7232, 0.9987], ["S", 0.0002, 0.7179, 0.1258], ["W", 0.171, 0.2213, 0.0625], ["S", 0.8391, 0.887, 0.0007], ["S", 0.8347, 0.8856, 0.1256], ["W", 0.3359, 0.5508, 0.0619], ["S", 0.001, 0.2175, 0.0002], ["S", 0.9996, 0.2188, 0.1245], ["W", 0.5073, 0.8886, 0.061], ["S", 0.1707, 0.5548, 0.0001], ["S", 0.1685, 0.5527, 0.1247], ["W", 0.5004, 0.3869, 0.0611], ["S", 0.1675, 0.0532, 0.9995], ["S", 0.1701, 0.0551, 0.1251], ["W", 0.6696, 0.7184, 0.0614], ["S", 0.3333, 0.3855, 0.9987], ["S", 0.337, 0.3869, 0.1258], ["W", 0.8297, 0.0505, 0.062], ["S", 0.5017, 0.7171, 0.9985], ["S", 0.5035, 0.7194, 0.1229], ["W", 0.6655, 0.2153, 0.0589], ["S", 0.3359, 0.8865, 0.0005], ["S", 0.3378, 0.8862, 0.124], ["W", 0.8354, 0.558, 0.0606], ["S", 0.4987, 0.2192, 0.9976], ["S", 0.5035, 0.22, 0.1232], ["W", 0.0034, 0.8864, 0.0633], ["S", 0.667, 0.5529, 0.9975], ["S", 0.6679, 0.5522, 0.1246], ["W", 0.002, 0.3864, 0.0616], ["S", 0.6689, 0.0513, 0.9964], ["S", 0.667, 0.0554, 0.1243], ["O", 0.8946, 0.7693, 0.5551], ["La", 0.4212, 0.3907, 0.7148], ["O", 0.381, 0.7365, 0.5724], ["O", 0.2002, 0.4467, 0.271], ["O", 0.7422, 0.5839, 0.8456], ["Al", 0.4698, 0.7251, 0.3514], ["La", 0.0221, 0.32, 0.6334], ["La", 0.1942, 0.0658, 0.6391], ["O", 0.2659, 0.5037, 0.8595], ["La", 0.024, 0.1174, 0.7655], ["La", 0.8438, 0.9315, 0.6065], ["N", 0.4759, 0.0818, 0.3634], ["O", 0.8099, 0.3544, 0.6583], ["N", 0.0811, 0.9244, 0.7735], ["La", 0.5882, 0.3158, 0.8639], ["O", 0.9675, 0.2324, 0.3522], ["La", 0.6654, 0.3333, 0.5057], ["N", 0.8745, 0.6157, 0.739], ["Al", 0.7114, 0.5592, 0.7743], ["La", 0.2021, 0.5854, 0.5104], ["O", 0.0151, 0.5081, 0.8163], ["N", 0.2044, 0.045, 0.5455], ["La", 0.4923, 0.5031, 0.4334], ["O", 0.4839, 0.086, 0.839], ["N", 0.1628, 0.7044, 0.8959], ["Al", 0.918, 0.1756, 0.4874], ["N", 0.5229, 0.6271, 0.3026], ["La", 0.2328, 0.5642, 0.7708], ["La", 0.2204, 0.2648, 0.5221], ["N", 0.647, 0.5088, 0.5529], ["N", 0.7392, 0.6899, 0.4472], ["N", 0.5257, 0.1293, 0.5624], ["O", 0.5034, 0.2664, 0.2552], ["O", 0.7113, 0.86, 0.8898], ["O", 0.6567, 0.7858, 0.5417], ["La", 0.253, 0.7375, 0.6469], ["O", 0.4926, 0.7907, 0.8057], ["O", 0.6094, 0.8819, 0.2282], ["O", 0.9836, 0.5299, 0.3351], ["O", 0.9393, 0.4501, 0.2275], ["La", 0.0779, 0.6758, 0.2648], ["Al", 0.7315, 0.6825, 0.5206], ["La", 0.7566, 0.7871, 0.2751], ["O", 0.7838, 0.2722, 0.863], ["O", 0.2665, 0.3365, 0.6136], ["O", 0.1766, 0.7416, 0.746], ["La", 0.7231, 0.3858, 0.2923], ["La", 0.593, 0.8223, 0.7164], ["N", 0.9008, 0.024, 0.447], ["N", 0.0725, 0.8123, 0.6513], ["La", 0.8419, 0.5978, 0.6321], ["La", 0.59, 0.1421, 0.6507], ["O", 0.768, 0.0657, 0.7641], ["La", 0.3411, 0.3253, 0.2816], ["O", 0.9542, 0.156, 0.5563], ["O", 0.8583, 0.6516, 0.2807], ["La", 0.4728, 0.0319, 0.271], ["O", 0.4213, 0.3795, 0.8799], ["N", 0.0803, 0.3442, 0.4679], ["O", 0.1078, 0.1409, 0.2814], ["N", 0.1982, 0.9312, 0.2454], ["La", 0.9952, 0.7153, 0.8329], ["O", 0.4467, 0.926, 0.6984], ["La", 0.3851, 0.6556, 0.2404], ["La", 0.6594, 0.0241, 0.8437], ["O", 0.0769, 0.6412, 0.4439], ["La", 0.5671, 0.9418, 0.5326], ["Al", 0.3753, 0.0828, 0.5173], ["N", 0.4311, 0.2333, 0.4689], ["N", 0.7257, 0.1662, 0.2845], ["O", 0.346, 0.2853, 0.3704], ["O", 0.669, 0.9849, 0.6235], ["La", 0.7273, 0.1218, 0.3817], ["La", 0.1187, 0.4622, 0.3836], ["O", 0.3621, 0.6246, 0.4057], ["O", 0.0843, 0.5413, 0.5914], ["O", 0.0088, 0.0988, 0.671], ["O", 0.3754, 0.5056, 0.5093], ["La", 0.0752, 0.0857, 0.3758], ["La", 0.0176, 0.4011, 0.8918], ["La", 0.3004, 0.8614, 0.3973], ["O", 0.0462, 0.3731, 0.7232], ["La", 0.8443, 0.3631, 0.7539], ["La", 0.5347, 0.6347, 0.856], ["O", 0.5834, 0.6092, 0.7654], ["La", 0.0701, 0.8522, 0.4954], ["La", 0.8862, 0.6434, 0.3878], ["La", 0.9706, 0.2494, 0.2613], ["N", 0.3505, 0.7728, 0.3101], ["O", 0.3369, 0.9128, 0.4887], ["O", 0.6182, 0.863, 0.3876], ["N", 0.0723, 0.2156, 0.8694], ["O", 0.6936, 0.7113, 0.6529], ["Al", 0.0392, 0.7819, 0.7229], ["La", 0.4804, 0.5856, 0.5957], ["Al", 0.476, 0.2341, 0.3963], ["O", 0.7511, 0.1679, 0.4779], ["O", 0.6139, 0.3707, 0.7701], ["O", 0.1094, 0.8939, 0.3988], ["Al", 0.2583, 0.3356, 0.8497], ["O", 0.3752, 0.6177, 0.6877], ["La", 0.3372, 0.9932, 0.7655], ["N", 0.6625, 0.3955, 0.3886], ["N", 0.2617, 0.3192, 0.7761], ["O", 0.3927, 0.1618, 0.6936], ["Al", 0.77, 0.8572, 0.4165], ["O", 0.856, 0.8597, 0.3542], ["H", 0.8909, 0.4251, 0.1935], ["H", 0.2067, 0.9479, 0.205], ["H", 0.6715, 0.9841, 0.2315], ["H", 0.1602, 0.9954, 0.2578], ["H", 0.2458, 0.6915, 0.8855], ["H", 0.2066, 0.7892, 0.9209], ["H", 0.0369, 0.1252, 0.8909], ["H", 0.7885, 0.8761, 0.9125]]}, "definitions": "The barrier for holes is the channel's valence edge less the insulator's, and that for electrons is the insulator's conduction edge less the channel's. By our own rule, the glass's valence edge passes over one filled level for every 20 anions, which in oxides usually puts it 0.2 to 0.7 eV under the highest, and with nitrogen can put it further. Its conduction edge passes over up to as many empty levels that are spread over fewer than ten atoms.", "notes_on_the_results": {"why_null": "Most of this design's stacks have no gap, so charge can cross their interfaces and pin the line-up. The mean barriers are left null, as are those of each stack with no gap."}, "run_times": ["r²SCAN and HSE06 on the channel in our DFT code, 2 runs (3 to 12 atoms): 22 to 28 s each on 16 vCPUs (AMD EPYC, Intel Xeon).", "melt, quench and vibrations of the glass with PET-MAD, 6 runs (92 atoms): 1,746 to 2,002 s each on 4 vCPUs (AMD EPYC).", "r²SCAN relaxation of the glass in our DFT code, 6 runs (92 atoms): 247 to 709 s each on 16 vCPUs (AMD EPYC, Intel Xeon).", "levels of the glass in our DFT code, once with HSE06 and twice with dielectric-dependent PBE0, 6 runs (92 atoms): 242 to 425 s each on 16 vCPUs (AMD EPYC).", "melt and quench of the film with PET-MAD, 16 runs (115 atoms): 1,530 to 2,993 s each on 4 vCPUs (AMD EPYC).", "relaxation of the sheet on the film with PET-MAD and D3, 16 runs (151 atoms): 333 to 704 s each on 4 vCPUs (AMD EPYC).", "r²SCAN+rVV10 relaxation of the stack in our DFT code, 16 runs (151 atoms): 85 to 222 s each on 16 vCPUs (AMD EPYC)."]}